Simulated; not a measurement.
{"formula": "Na3LiI4", "space_group": "Cmmm", "property": "effective masses", "method": {"name": "r²SCAN+rVV10 without spin–orbit coupling or phonons, as the bare bands' conductivity masses, averaged over each edge's carriers at 300 K", "program": "The DFT code and BoltzTraP2 26.3.1", "known_error": "In our tests against HSE06 with spin–orbit coupling, r²SCAN's mean masses were 8% off for the electrons of 12 semiconductors and 13% off for the holes of nine, which were mostly too light."}, "notes": ["A carrier's mass is the harmonic mean over directions.", "The distance to the next band is the least at one k-point, among the states within 0.1 eV of the edge.", "Spin–orbit coupling on its heavy atoms can change the masses markedly.", "The remaining notes are on the crystal's structure and ground state.", "The gap of a halide in r²SCAN+rVV10 is typically 25 to 35% too narrow, by our tests.", "With spin–orbit coupling a gap in r²SCAN+rVV10 is usually too narrow, so it needn't be nearer the real one than the gap without."], "caution": "The crystal's structure or ground state is in some doubt; see the notes after the results.", "structure": {"cell": {"a": 8.924, "b": 12.594, "c": 4.444}, "sites": [["Na", "2a", 0, 0, 0], ["Na", "4f", 0.25, 0.25, 0.5], ["Li", "2b", 0.5, 0, 0], ["I", "4h", 0.2612, 0, 0.5], ["I", "4i", 0, 0.2559, 0]], "relaxed_in": "r²SCAN+rVV10", "starting_structure": "a calculated one from the Alexandria database"}, "values": {"electron_mass_mₑ": 0.3, "electron_masses_by_direction_mₑ": {"along a": 0.29, "along b": 0.3, "along c": 0.3}, "electron_density_of_states_mass_mₑ": 0.29, "effective_density_of_conduction_states_at_300_K_per_cm3": 3.9e+18, "conduction_bottom_at": "Γ", "distance_to_the_next_conduction_band_eV": 0.52, "hole_mass_mₑ": 1.6, "hole_masses_by_direction_mₑ": {"along c": 1.4, "along b": 1.6, "along a": 1.9}, "hole_density_of_states_mass_mₑ": 4.5, "effective_density_of_valence_states_at_300_K_per_cm3": 2.4e+20, "valence_top_at": "Γ", "distance_to_the_next_valence_band_eV": 0.0}, "ground_state": {"method": "r²SCAN+rVV10", "program": "dft", "energy_above_hull_meV_per_atom": 8, "magnetic_order": "none"}, "notes_on_the_results": {"notes": ["The remaining notes are on the crystal's structure and ground state.", "Learned potentials relaxed some other structures of this formula and put them higher, and DFT didn't calculate them, so one may still be lower."]}, "run_times": {"this_property": ["r²SCAN+rVV10 single point with band energies (8 atoms, 45 k-points, bands at 48 k-points): 16 s on 4 vCPUs (Intel Xeon).", "r²SCAN+rVV10 single point with band energies, 5 runs (8 atoms, 45 k-points): from 7 s to 25 s (both of those: bands at 320 k-points) on 16 vCPUs (Intel Xeon), summing to 61 s.", "BoltzTraP2, band interpolation and Boltzmann transport (8 atoms, 8 bands, 681 irreducible k-points): 15 s on 4 vCPUs (AMD EPYC).", "Together these used 18 vCPU-minutes."]}}